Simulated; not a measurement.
{"formula": "YS", "space_group": "Fm-3m", "property": "sound speeds, the Debye temperature, and rough estimates of the thermal conductivity", "method": {"name": "Christoffel's equation for sound, starting from the crystal as relaxed in rVV10", "program": "VASP 6.6.1", "run_in": "rVV10", "by_quantity": ["Debye temperature, longitudinal speed of sound, transverse speed of sound: rVV10, from the elastic constants"], "in_general": "The elastic constants, from strained cells in the ground state's own method, give the speeds and the Debye temperature. Cahill's model gives the conductivity of a glass, and Slack's formula a rough one for the crystal, with no scattering calculated and the anharmonicity guessed from Poisson's ratio. In our test on 51 measured crystals, with r²SCAN's elastic constants, Slack's was typically off by a factor of 2.6, either way. The ground state's own program gives the stresses. Our own scripts fit the elastic constants to them, and apply the published formulas."}, "structure": {"cell": {"a": 5.571}, "sites": [["Y", "4a", 0, 0, 0], ["S", "4b", 0.5, 0.5, 0.5]], "relaxed_in": "rVV10", "starting_structure": "a measured one from the Crystallography Open Database"}, "values": {"longitudinal_sound_speed_of_a_polycrystal_in_km/s": 5.72, "shear_sound_speed_of_a_polycrystal_in_km/s": 2.98, "Debye_mean_of_the_sound_speeds_in_km/s": 3.13, "highest_sound_speed_in_any_direction_in_km/s": 7.01, "lowest_sound_speed_in_any_direction_in_km/s": 2.13, "acoustic_impedance_of_a_polycrystal_in_MRayl": 26.6, "Debye_temperature_from_the_elastic_constants_in_K": 334, "least_lattice_thermal_conductivity_at_300_K_by_Cahill's_model_in_W/(m_K)": 0.76, "lattice_thermal_conductivity_at_300_K_by_Slack's_formula_in_W/(m_K)": null}, "notes_on_the_results": {"notes": ["Sound, from the elastic constants by VASP's rVV10: in a polycrystal 5.72 km/s lengthwise and 2.98 in shear, from a bulk modulus of 97.1 GPa, a shear modulus of 41.3 GPa and a density of 4.65 g/cm³. Its acoustic impedance is 26.6 MRayl.", "The three waves' speeds in km/s are 7.01, 2.13 and 2.13 along a. Over all directions they range from 2.13 to 7.01.", "Debye temperature: 334 K, from a mean speed of 3.13 km/s, which is over the single crystal's directions and weights the slowest waves most.", "Cahill's model gives 0.76 W/(m K) at 300 K for the conductivity that its lattice would have as a glass, which is roughly the least that it could have.", "In rVV10 it is a metal, whose electrons carry and scatter heat, so Slack's estimate is left out."]}, "run_times": {"this_calculation": ["The learned potential PET-OMat, finite-difference Hessian to precondition DFT's relaxation, 2 runs (2 atoms): 1 s each on 4 vCPUs (AMD EPYC).", "VASP, rVV10 relaxation in a fixed cell for the elastic constants, 2 runs (2 atoms, 21×21×21 k-mesh, 1 step): 2.1 to 2.9 min each on 16 vCPUs.", "Together these used 80 vCPU-minutes."]}}